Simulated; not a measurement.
{"formula": "Na2ThP2", "space_group": "P-3m1", "property": "effective masses", "method": {"name": "r²SCAN without spin–orbit coupling or phonons, as the bare bands' conductivity masses, averaged over each edge's carriers at 300 K", "program": "The DFT code and BoltzTraP2 26.3.1", "known_error": "We have no test on the bands of thorium, whose masses depend strongly on the functional."}, "notes": ["A carrier's mass is the harmonic mean over directions.", "The distance to the next band is the least at one k-point, among the states within 0.1 eV of the edge.", "In reality an actinide's 5f bands are much changed by spin–orbit coupling and by correlation, which are left out, so the figures for any edge that is made of them are only a rough guide.", "Coordinates of k are in the reciprocal axes of the conventional cell.", "The remaining notes are on the crystal's structure and ground state.", "The gap in r²SCAN is typically 20 to 30% too narrow, by our tests."], "structure": {"cell": {"a": 4.385, "c": 7.376}, "sites": [["Na", "2d", "1/3", "2/3", 0.3791], ["Th", "1a", 0, 0, 0], ["P", "2d", "1/3", "2/3", 0.7943]], "relaxed_in": "r²SCAN", "starting_structure": "a calculated one from the Open Quantum Materials Database"}, "values": {"electron_mass_mₑ": 0.79, "electron_masses_by_direction_mₑ": {"in the ab plane": 0.69, "along c": 1.1}, "electron_density_of_states_mass_mₑ": 2.7, "effective_density_of_conduction_states_at_300_K_per_cm3": 1.1e+20, "conduction_bottom_at": "near k = (0, 0.36, 0.44)", "distance_to_the_next_conduction_band_eV": 0.74, "hole_mass_mₑ": 1.2, "hole_masses_by_direction_mₑ": {"in the ab plane": 1.1, "along c": 1.5}, "hole_density_of_states_mass_mₑ": 6.4, "effective_density_of_valence_states_at_300_K_per_cm3": 4.1e+20, "valence_top_at": "near k = (0.13, 0.13, 0)", "distance_to_the_next_valence_band_eV": 0.0}, "ground_state": {"method": "r²SCAN", "program": "dft", "energy_above_hull_meV_per_atom": 0, "magnetic_order": "none"}, "run_times": {"this_property": ["r²SCAN single point with band energies, 7 runs (5 atoms, 81 k-points): from 4 s (bands at 1 k-point) to 11 s (bands at 320 k-points) on 4 vCPUs (Intel Xeon), summing to 61 s.", "BoltzTraP2, band interpolation and Boltzmann transport (5 atoms, 4 bands, 804 irreducible k-points): 34 s on 4 vCPUs (AMD EPYC).", "Together these used 6.3 vCPU-minutes."]}}